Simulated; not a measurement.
{"formula": "Ti2GeC", "space_group": "P6_3/mmc", "property": "sound speeds, the Debye temperature, and rough estimates of the thermal conductivity", "method": {"name": "Christoffel's equation for sound, starting from the crystal as relaxed in rVV10", "program": "VASP 6.6.1", "run_in": "rVV10", "by_quantity": ["Debye temperature, longitudinal speed of sound, transverse speed of sound: rVV10, from the elastic constants"], "in_general": "The elastic constants, from strained cells in the ground state's own method, give the speeds and the Debye temperature. Cahill's model gives the conductivity of a glass, and Slack's formula a rough one for the crystal, with no scattering calculated and the anharmonicity guessed from Poisson's ratio. In our test on 51 measured crystals, with r²SCAN's elastic constants, Slack's was typically off by a factor of 2.6, either way. The ground state's own program gives the stresses. Our own scripts fit the elastic constants to them, and apply the published formulas."}, "values": {"longitudinal_sound_speed_of_a_polycrystal_in_km/s": 7.23, "shear_sound_speed_of_a_polycrystal_in_km/s": 4.32, "Debye_mean_of_the_sound_speeds_in_km/s": 4.78, "highest_sound_speed_in_any_direction_in_km/s": 7.37, "lowest_sound_speed_in_any_direction_in_km/s": 4.1, "acoustic_impedance_of_a_polycrystal_in_MRayl": 39.7, "Debye_temperature_from_the_elastic_constants_in_K": 595, "least_lattice_thermal_conductivity_at_300_K_by_Cahill's_model_in_W/(m_K)": 1.24, "lattice_thermal_conductivity_at_300_K_by_Slack's_formula_in_W/(m_K)": null}, "structure": {"cell": {"a": 3.111, "c": 13.024}, "sites": [["Ti", "4f", "1/3", "2/3", 0.589], ["Ge", "2c", "1/3", "2/3", 0.25], ["C", "2a", 0, 0, 0]], "relaxed_in": "rVV10", "starting_structure": "a calculated one from the Materials Project"}, "notes_on_the_results": {"notes": ["Sound, from the elastic constants by VASP's rVV10: in a polycrystal 7.23 km/s lengthwise and 4.32 in shear, from a bulk modulus of 150 GPa, a shear modulus of 102 GPa and a density of 5.49 g/cm³. Its acoustic impedance is 39.7 MRayl.", "The three waves' speeds in km/s are 7.07, 4.52 and 4.27 along a; 7.16, 4.52 and 4.52 along c. Over all directions they range from 4.10 to 7.37.", "Debye temperature: 595 K, from a mean speed of 4.78 km/s, which is over the single crystal's directions and weights the slowest waves most.", "Cahill's model gives 1.24 W/(m K) at 300 K for the conductivity that its lattice would have as a glass, which is roughly the least that it could have.", "In rVV10 it is a metal, whose electrons carry and scatter heat, so Slack's estimate is left out."]}, "run_times": {"this_calculation": ["The learned potential PET-OMat, finite-difference Hessian to precondition DFT's relaxation, 4 runs (8 atoms): 9 to 12 s each on 4 vCPUs (AMD EPYC), summing to 42 s.", "VASP, rVV10 relaxation in a fixed cell for the elastic constants, 4 runs (8 atoms, 2,904 k-points, 3 steps): 7.6 to 58 min each on 16 vCPUs (AMD EPYC), summing to 2.2 h.", "Together these used 35 vCPU-hours."]}}